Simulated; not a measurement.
{"formula": "Sr2TmReO6", "space_group": "Fm-3m", "property": "surface energy and work function", "of": {"face": "(1 1 0)", "termination": "2 O, with Sr2TmReO2 at 1.38 Å beneath it as cut"}, "method": {"name": "r²SCAN on a slab", "program": "our DFT code", "known_error": "In our r²SCAN tests on four faces of Fe and Ni, work functions were 0.25 to 1.0 eV too low, and Fe's mean surface energy matched measurement; other magnets' are untested."}, "notes": ["The surface stress is rough: in our test on one face of a metal, it went from 0.8 to 1.9 N/m with the mesh and the thickness.", "The moments are sizes, for each element's outermost atoms, however deep those lie. Each is within a sphere whose radius is about 0.4 of its atom's shortest bond, so a change in that bond at the face changes the value by that alone.", "The cut parts a slightly buckled plane of atoms, and a face that ends in the whole plane can have very different values.", "The cut breaks 25.2 Sr–O (2.90 Å) and 8.4 Tm–O (2.15 Å) bonds per nm², for the two new faces together.", "The slab is bare and stoichiometric. A learned potential (PET-OMat) chose its cut and starting positions, from which r²SCAN relaxed it, with its middle held. A reconstruction may have been missed, and no other thickness was tried.", "The values leave out spin–orbit coupling.", "The remaining notes are on the crystal's structure and ground state.", "Tm is calculated as trivalent, with its 4f electrons held in the core, so their moment and levels are left out. Its PAW file is pslibrary's, regenerated with an added f projector that was set by agreement with VASP.", "Without a U, r²SCAN can turn an insulating oxide or halide with moments into a metal.", "r²SCAN can give a metal moments that are too large, or that the real one lacks, and can choose the wrong order."], "caution": "Some of these results are doubtful; see the notes after them.", "values": {"surface_energy_J_per_m2": 1.36, "work_function_eV": 3.47, "tensile_surface_stress_averaged_over_directions_N_per_m": 0.7, "outer_atoms_move_out_from_slab_middle_A": {"O": -0.25}, "moment_within_spheres_of_topmost_atoms_μB": {"Re": 0.34}, "their_moment_within_spheres_in_the_crystal_μB": {"Re": 0.92}}, "structure": {"cell": {"a": 8.2}, "sites": [["Sr", "8c", 0.25, 0.25, 0.25], ["Tm", "4a", 0, 0, 0], ["Re", "4b", 0.5, 0.5, 0.5], ["O", "24e", 0.2624, 0, 0]], "relaxed_in": "r²SCAN", "starting_structure": "a calculated one from the Materials Project", "slab": {"atoms": 40, "thickness_A": 11.6, "surface_cell": {"a": 5.8, "b": 8.2, "gamma": 90.0}}}, "ground_state": {"method": "r²SCAN", "program": "our DFT code", "energy_above_hull_meV_per_atom": 35, "magnetic_order_without_4f_moments": "ferromagnetic", "kind_of_order_is_decided_in_this_method": false}, "notes_on_the_results": {"notes": ["Relaxed in a learned potential, the crystal itself gains a little by distorting, which may have lowered this surface energy by up to 0.11 J/m².", "The slab was started in the crystal's magnetic order, and no other was tried, but the spins of some Re atoms near a face turned over.", "The final run, on a finer mesh than the relaxation's, leaves forces of up to 0.12 eV/Å, so the moves are rough.", "The remaining notes are on the crystal's structure and ground state.", "The magnetic order is undecided, since the lowest states are too close to rank with confidence.", "The Re ions lie on a symmetry axis and, by a rough count from the net moment, may have their d level partly filled. Uniform strains that split it led to no clearly lower state, but no run started from a Jahn–Teller distortion that alternates from ion to ion. So r²SCAN could have missed a gap that needs such a distortion, or an order of the orbitals or charges.", "The ground state leaves out spin–orbit coupling, which is strong on Re, and can change or remove the moments, and with them the order and any gap."]}, "run_times": {"this_property": ["The learned potential PET-OMat, first guess at the structure, which DFT may not use (10 atoms): 8 s on 4 vCPUs (AMD EPYC).", "The learned potential PET-OMat, screening and relaxations of candidate slabs, 4 runs (at most 96 atoms): from 93 s (1 face) to 4.8 min (7 faces) on 16 vCPUs, summing to 9.6 min.", "Our DFT code, r²SCAN relaxation in a fixed cell, 3 runs (spin-polarised, cell with vacuum): from 2.6 min (40 atoms, 35 k-points, 7 steps) to 15 min (60 atoms, 21 k-points, 10 steps) on 16 vCPUs, summing to 22 min.", "Our DFT code, r²SCAN single point, 6 runs (spin-polarised): from 54 s (10 atoms, 1,620 k-points) to 17 min (60 atoms, 50 k-points, cell with vacuum) on 16 vCPUs, summing to 36 min.", "Together these used 18 vCPU-hours.", "These runs were for 3 cuts of its faces together."]}}